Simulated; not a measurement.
{"formula": "Li2Cu2(SO4)3", "space_group": "C2/c", "property": "orbital make-up of the electronic states", "method": {"name": "r²SCAN+U (U = 3 eV on Cu), with Löwdin's projections of the states", "program": "our DFT code", "known_error": "In our tests on eleven compounds of Cr to Ni, VASP's U, which acts on other orbitals than our DFT code's, gave the d states 1 to 9 points more of the valence edge, in one made the lowest empty state another band's, and moved the d states' centre up by up to 0.4 eV and the anion's p down by up to 0.6 in the five where those were compared, while another choice of orbitals often changes a share by 10 to 60% of itself."}, "notes": ["Our DFT code projects the states on free atoms' orbitals, made orthogonal by Löwdin's method, and our own script averages over energy, so counts and shares are approximate.", "A shell's centre is the mean energy of the middle 80% of its filled states, over all its element's atoms, and its marks are the means around their 10% and 90% points. Its count includes its share of the bonds, so a formally empty shell has one too.", "What a shell has below the lowest energy that is counted, as in the 2s bands of N, O and F, is left out, so its count can be short.", "Energies are from the valence-band top, and states are counted down to −12 eV. A shell may have gaps between its marks, so its centre is a mean and needn't be a level. Weight in a distant band can pull a mark far out, and the centre too.", "The U lowers the filled states of the shell that it acts on and raises the empty ones, so these figures depend on its size.", "The shares of the highest filled and the lowest empty state are means over any states that are degenerate with them. Those within 0.3 eV can differ, since a flatter band nearby can outweigh that state.", "The rest of the states lies in shells that aren't named, such as most elements' outer s, or in no orbital, as between the atoms. Most metals' empty p shells aren't projected on, so their neighbours' counts and shares take in part of that weight.", "The remaining notes are on the crystal's structure and ground state.", "In our tests on ten oxides and oxychlorides of divalent Cu, the gap in r²SCAN with a U missed measured ones by 0.4 eV on average, and was from 1.0 too narrow to 0.4 too wide.", "r²SCAN+U can choose the wrong magnetic order, or give one to a crystal that really has none."], "caution": "The crystal's structure or ground state is in some doubt; see the notes after the results.", "structure": {"cell": {"a": 13.257, "b": 8.352, "c": 9.137, "beta": 120.32}, "sites": [["Li", "8f", 0.2303, 0.093, 0.0455], ["Cu", "8f", 0.1164, 0.2509, 0.5305], ["S", "4e", 0, 0.9557, 0.25], ["S", "8f", 0.1477, 0.3927, 0.1722], ["O", "8f", 0.0244, 0.3721, 0.1191], ["O", "8f", 0.0672, 0.1409, 0.6971], ["O", "8f", 0.0878, 0.0568, 0.394], ["O", "8f", 0.178, 0.433, 0.6896], ["O", "8f", 0.1784, 0.3156, 0.0561], ["O", "8f", 0.2184, 0.3311, 0.3495]], "relaxed_in": "r²SCAN+U (U = 3 eV on Cu)", "starting_structure": "a calculated one from the Materials Project"}, "values": {"filled_shells": {"Cu 3d": {"electrons_per_atom": 9.2, "centre_eV": -3.25, "lower_mark_eV": -5.6, "upper_mark_eV": -1.3}, "S 3p": {"electrons_per_atom": 1.2, "centre_eV": -6.46, "lower_mark_eV": -7.6, "upper_mark_eV": -3.3}, "O 2p": {"electrons_per_atom": 5.0, "centre_eV": -3.24, "lower_mark_eV": -7.5, "upper_mark_eV": -0.6}}, "shares_within_0.3_eV_of_the_valence_band_top_percent": {"O 2p": 91, "Cu 3d": 7, "the rest": 1}, "shares_within_0.3_eV_of_the_conduction_band_bottom_percent": {"Cu 3d": 73, "O 2p": 20, "S 3p": 1, "the rest": 6}, "shares_of_the_highest_filled_state_percent": {"O 2p": 90, "Cu 3d": 8, "the rest": 1}, "shares_of_the_lowest_empty_state_percent": {"Cu 3d": 74, "O 2p": 19, "S 3p": 1, "the rest": 6}}, "ground_state": {"method": "r²SCAN+U", "program": "our DFT code", "energy_above_hull_meV_per_atom": 27, "magnetic_order": "antiferromagnetic"}, "notes_on_the_results": {"notes": ["The remaining notes are on the crystal's structure and ground state.", "The electrons with a U may settle in several states, and this is the lowest that a search found in this cell."]}, "run_times": {"this_property": ["Our DFT code, r²SCAN+U single point with density of states (76 atoms, 3×3×3 k-mesh, 245-point k-mesh for the density of states, spin-polarised): 4.5 min on 16 vCPUs (AMD EPYC)."]}}